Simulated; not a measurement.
{"formula": "PtAg6Au5", "space_group": "C2/m", "property": "relaxed structure and formation energy", "method": {"name": "r²SCAN", "program": "dft", "known_error": "On alloys and other crystals with few anions or none in our tests, it missed measured formation enthalpies by 0.05 eV per atom and volumes by 1.5% on average. Its competing phases and elements may have used any of our builds. Put on one zero, their energies agreed within 0.13 meV per atom in nine of ten, but about one magnetic run in fifty ended in another state."}, "notes": ["A learned potential took the relaxation's first steps, and DFT finished it. No distortion of lower symmetry was looked for, except any that an order of spins or orbitals brings, so the crystal may be unstable against one.", "The values with spin–orbit coupling rest on a further run, with no atom moved. All the others leave it out.", "The hull is built from a list of measured and predicted phases of these elements, in the same method. Most of those were relaxed by a learned potential and then loosely by DFT, which in a few left the potential's cell as it was.", "In our tests the cohesive energies of 22 transition metals missed by 0.4 eV per atom on average, and a compound carries its elements' errors in proportion.", "The states at the Fermi level are averaged over about 0.1 eV.", "A label such as Ag1 counts that element's sites, in the structure's order.", "The formation energy is relative to fcc Pt, fcc Ag and fcc Au.", "Our list of phases has no other structure of this formula, so none was compared."], "structure": {"cell": {"a": 9.68, "b": 8.742, "c": 4.95, "beta": 100.93}, "sites": [["Pt", "2a", 0, 0, 0], ["Ag", "4i", 0.2495, 0, 0.7539], ["Ag", "8j", 0.2486, 0.1653, 0.25], ["Au", "2d", 0, 0.5, 0.5], ["Au", "4g", 0, 0.3304, 0], ["Au", "4h", 0, 0.1646, 0.5]], "relaxed_in": "r²SCAN", "before_relaxation": {"source": "a calculated one from the Alexandria database", "space_group": "C2/m", "cell": {"a": 9.75, "b": 8.672, "c": 5.088, "beta": 99.73}, "sites": [["Pt", "2a", 0, 0, 0], ["Ag", "4i", 0.249, 0, 0.7544], ["Ag", "8j", 0.2482, 0.1653, 0.25], ["Au", "2d", 0, 0.5, 0.5], ["Au", "4g", 0, 0.3309, 0], ["Au", "4h", 0, 0.1649, 0.5]]}}, "values": {"formation_energy_eV_per_atom": -0.055, "energy_above_hull_meV_per_atom": 24, "cohesive_energy_eV_per_atom": 3.39, "band_gap_eV": 0.0, "states_at_fermi_level_per_eV_per_atom": 0.26, "unenhanced_sommerfeld_coefficient_mJ_per_K2_per_mol_of_atoms": 0.62, "density_g_per_cm3": 14.75, "volume_Å3_per_atom": 17.14, "magnetic_order": "none", "formation_energy_with_spin_orbit_eV_per_atom": -0.052, "band_gap_with_spin_orbit_eV": 0.0, "states_at_fermi_level_with_spin_orbit_per_eV_per_atom": 0.27, "dimensions_of_bonding": 3, "is_polar": false, "nearest_neighbours_Å": {"Ag–Ag": 2.85, "Pt–Au": 2.86, "Au–Au": 2.87}, "neighbours": {"Pt": "6 Au (4 at 2.86 and 2 at 2.89 Å) and 6 Ag (4 at 2.88 and 2 at 2.90 Å) [cuboctahedron]", "Ag1": "6 Ag (2 at 2.85, 2 at 2.88 and 2 at 2.93 Å), 5 Au (2 at 2.89, 2 at 2.91 and 1 at 2.94 Å) and 1 Pt at 2.90 Å [cuboctahedron]", "Ag2": "6 Ag at 2.85 to 2.93 Å, 5 Au at 2.88 to 2.93 Å and 1 Pt at 2.88 Å [cuboctahedron]", "Au1": "6 Au (4 at 2.88 and 2 at 2.93 Å) and 6 Ag (4 at 2.90 and 2 at 2.94 Å) [cuboctahedron]", "Au2": "5 Au (2 at 2.87, 2 at 2.88 and 1 at 2.97 Å), 6 Ag (2 at 2.88, 2 at 2.91 and 2 at 2.93 Å) and 1 Pt at 2.89 Å [cuboctahedron]", "Au3": "2 Pt at 2.86 Å, 4 Au (2 at 2.87, 1 at 2.88 and 1 at 2.93 Å) and 6 Ag (2 at 2.89, 2 at 2.91 and 2 at 2.92 Å) [cuboctahedron]"}, "lowest_mixture_of_other_formulas": [{"formula": "AgAu", "space_group": "P4/mmm", "share_of_atoms": 0.833, "formation_energy_eV_per_atom": -0.079, "structure_is_by_analogy": true}, {"formula": "PtAg", "space_group": "R-3m", "share_of_atoms": 0.167, "formation_energy_eV_per_atom": -0.082, "structure_is_from": "the Materials Project"}], "energy_above_that_mixture_meV_per_atom": 24}, "notes_on_the_results": {"notes": ["No lower state came from starting with parallel or opposed spins."]}, "run_times": {"relaxation_and_ground_state": ["The learned potential PET-MAD, first guess at the structure, which DFT may not use (12 atoms): 10 s on 4 vCPUs (AMD EPYC).", "r²SCAN single point, 4 runs (12 atoms): from 24 s (144 k-points, light settings) to 33 s (160 k-points, light settings) on 4 vCPUs (Intel Xeon), summing to 2.0 min.", "r²SCAN single point, 8 runs: from 15 s (12 atoms, 144 k-points, spin-polarised, light settings) to 34 s (24 atoms, 80 k-points, spin-polarised, light settings) on 16 vCPUs, summing to 3.0 min.", "r²SCAN relaxation, 2 runs (12 atoms, 5 steps): 20 s (196 k-points) and 46 s (500 k-points) on 16 vCPUs (Intel Xeon).", "r²SCAN single point with band energies (12 atoms, 252 k-points, bands at 326 k-points): 23 s on 16 vCPUs (Intel Xeon).", "r²SCAN single point with density of states (12 atoms, 90 k-points, 720-point k-mesh for the density of states): 16 s on 16 vCPUs (Intel Xeon).", "r²SCAN+SOC single point with density of states (12 atoms, 90 k-points, 720-point k-mesh for the density of states): 93 s on 16 vCPUs (Intel Xeon).", "Together these used 1.8 vCPU-hours."]}}